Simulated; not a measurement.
{"formula": "Ti5P2Te4", "space_group": "R-3m", "property": "one free layer's structure and bands, and the energy to peel it off the crystal", "method": {"name": "r²SCAN+rVV10", "program": "dft", "known_error": "In our tests its exfoliation energies lay within the wide scatter of measurements for three crystals and 35% under the one measurement for a fourth, and of gapless layers only graphene has been compared, whose work function it put 0.3 eV too low."}, "notes": ["The layer's values leave out spin–orbit coupling.", "The shortest contact between the crystal's layers is Te–Te.", "The layer was relaxed with about 14 Å of vacuum between its images, keeping its symmetry, and wasn't tested for distortions or unstable vibrations. Its cell is converged to about 0.3% by its stress, with any steps made between relaxations in fixed cells.", "The space group and the ground state are the bulk crystal's, as are the sizes of the errors in the later notes, though their warnings about the method hold for the layer too."], "caution": "Some of these results are doubtful; see the notes after them.", "structure": {"free_layer": {"layer_group_in_its_standard_setting": "p-3m1", "cell": {"a": 3.644, "b": 3.644, "gamma": 120.0}, "columns": ["element", "x", "y", "height_Å"], "atoms": [["Ti", 0.6667, 0.3333, -6.244], ["Ti", 0.0, 0.0, -3.695], ["Ti", 0.0, 0.0, 0.0], ["Ti", 0.0, 0.0, 3.695], ["Ti", 0.3333, 0.6667, 6.244], ["P", 0.3333, 0.6667, -4.947], ["P", 0.6667, 0.3333, 4.947], ["Te", 0.0, 0.0, -8.066], ["Te", 0.6667, 0.3333, -1.781], ["Te", 0.3333, 0.6667, 1.781], ["Te", 0.0, 0.0, 8.066]], "relaxed_in": "r²SCAN+rVV10"}, "bulk_crystal": {"cell": {"a": 3.65, "c": 58.514}, "sites": [["Ti", "3a", 0, 0, 0], ["Ti", "6c", 0, 0, 0.0631], ["Ti", "6c", 0, 0, 0.4399], ["P", "6c", 0, 0, 0.249], ["Te", "6c", 0, 0, 0.1375], ["Te", "6c", 0, 0, 0.3637]], "relaxed_in": "r²SCAN+rVV10", "starting_structure": "a guess, made by putting other elements into another crystal's structure, and relaxing or resizing it with learned potentials"}}, "values": {"exfoliation_energy_meV_per_Å2": 23.4, "exfoliation_energy_meV_per_atom": 25, "exfoliation_energy_from_a_better_stacking_meV_per_Å2": 24.1, "layer_band_gap_eV": 0.0, "layer_states_at_fermi_level_per_eV_per_atom": 0.3, "layer_work_function_eV": 5.2, "layer_magnetic_order": "none", "layer_thickness_between_outermost_nuclei_Å": 16.13, "layer_strain_when_freed_percent": -0.2, "layer_spacing_in_the_crystal_Å": 19.5, "shortest_contact_between_layers_Å": 4.01}, "ground_state": {"method": "r²SCAN+rVV10", "program": "dft", "energy_above_hull_meV_per_atom": 29, "magnetic_order": "none"}, "notes_on_the_results": {"notes": ["By an estimate from runs of rigid layers, the crystal would gain 0.7 meV/Å² by sliding its layers to another stacking."]}, "run_times": {"this_property": ["r²SCAN+rVV10 single point, 6 runs (11 atoms): from 12 s (225 k-points, spin-polarised, cell with vacuum) to 37 s (900 k-points) on 16 vCPUs (AMD EPYC), summing to 2.1 min.", "r²SCAN+rVV10 single point, 2 runs (11 atoms, 225 k-points, cell with vacuum): 18 to 19 s each on 4 vCPUs (AMD EPYC).", "r²SCAN+rVV10 relaxation in a fixed cell, 3 runs (11 atoms, 225 k-points, cell with vacuum, 4 steps): 11 s each on 16 vCPUs (AMD EPYC), summing to 33 s.", "r²SCAN+rVV10 single point with band energies (11 atoms, 225 k-points, bands at 107 k-points, cell with vacuum): 13 s on 16 vCPUs (AMD EPYC).", "Together these used 48 vCPU-minutes."]}}